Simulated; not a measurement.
{"formula": "In2PaBr6", "space_group": "P2_1/c", "property": "relaxed structure and formation energy", "method": {"name": "r²SCAN+rVV10", "program": "dft", "known_error": "On compounds of Pa to Cm in our tests, with or without rVV10, it missed over 50 measured formation enthalpies by 0.07 to 0.08 eV per atom and 147 volumes by 2.2% on average. Its competing phases and elements may have used any of our builds. Put on one zero, their energies agreed within 0.13 meV per atom in nine of ten, but about one magnetic run in fifty ended in another state."}, "notes": ["The values with spin–orbit coupling rest on a further run, with no atom moved and the spins started along c. All the others leave it out. With Pa to Cm we haven't tested the coupling's effect on the formation energy against measurement, and it can differ much between functionals and between programs.", "The hull is built from a list of measured and predicted phases of these elements, in the same method. Most of those were relaxed by a learned potential and then loosely by DFT, which in a few left the potential's cell as it was.", "In our tests the cohesive energies of Th to Cm missed by up to 1 eV per atom.", "A label such as Br1 counts that element's sites, in the structure's order.", "Few compounds of Pa have been made, so a missing competing phase is likelier than usual.", "A partly filled 5f shell has several states in r²SCAN, and a calculation can end in one that is up to 0.1 eV per atom above the lowest, with another gap and another ranking of the magnetic orders.", "The moments on protactinium are the spins alone, without the orbital moment, which opposes the spin and is usually as large or larger. The real moments on protactinium, and their order, may be quite different, or they may vanish.", "Protactinium has no stable isotope, so this crystal is radioactive.", "With spin–orbit coupling a gap in r²SCAN+rVV10 is usually too narrow, so it needn't be nearer the real one than the gap without.", "r²SCAN+rVV10 can choose the wrong magnetic order, or give one to a crystal that really has none."], "caution": "Some of these results are doubtful; see the notes after them.", "values": {"formation_energy_eV_per_atom": -1.282, "energy_above_hull_meV_per_atom": 0, "cohesive_energy_eV_per_atom": 3.62, "band_gap_eV": 1.19, "gap_is_direct": false, "least_direct_gap_eV": 1.22, "density_g_per_cm3": 5.01, "volume_Å3_per_atom": 34.65, "magnetic_order": "ferromagnetic", "kind_of_order_is_decided_in_this_method": false, "net_moment_μB_per_formula_unit": 1.0, "formation_energy_with_spin_orbit_eV_per_atom": -1.276, "band_gap_with_spin_orbit_eV": 0.99, "dimensions_of_bonding": 3, "is_polar": false, "nearest_neighbours_Å": {"Pa–Br": 2.8, "In–Br": 3.27}, "neighbours": {"In": "8 Br at 3.27 to 3.71 Å [1 more Br at 4.35 Å]", "Pa": "6 Br (4 at 2.80 and 2 at 2.81 Å) [PaBr₆ octahedron]", "Br1": "1 Pa at 2.80 Å and 2 In at 3.27 and 3.29 Å", "Br2": "1 Pa at 2.80 Å and 3 In (1 at 3.42, 1 at 3.46 and 1 at 3.71 Å)", "Br3": "1 Pa at 2.81 Å and 3 In (1 at 3.29, 1 at 3.44 and 1 at 3.57 Å)"}, "lowest_mixture_of_other_formulas": [{"formula": "PaBr4", "space_group": "I4_1/a", "share_of_atoms": 0.556, "formation_energy_eV_per_atom": -1.688, "structure_is_by_analogy": true}, {"formula": "InBr", "space_group": "Cmcm", "share_of_atoms": 0.444, "formation_energy_eV_per_atom": -0.741, "structure_is_from": "the Materials Project"}], "energy_above_that_mixture_meV_per_atom": -15}, "structure": {"cell": {"a": 7.424, "b": 7.975, "c": 12.743, "beta": 124.25}, "sites": [["In", "4e", 0.2805, 0.0875, 0.7583], ["Pa", "2a", 0, 0, 0], ["Br", "4e", 0.1604, 0.0154, 0.258], ["Br", "4e", 0.2327, 0.7024, 0.0465], ["Br", "4e", 0.3565, 0.1876, 0.0434]], "relaxed_in": "r²SCAN+rVV10", "before_relaxation": {"source": "a calculated one from the Alexandria database", "space_group": "P2_1/c", "cell": {"a": 7.74, "b": 8.415, "c": 12.904, "beta": 121.16}, "sites": [["In", "4e", 0.3141, 0.0995, 0.7782], ["Pa", "2a", 0, 0, 0], ["Br", "4e", 0.1016, 0.0463, 0.241], ["Br", "4e", 0.235, 0.7226, 0.0697], ["Br", "4e", 0.3441, 0.1759, 0.0451]]}}, "notes_on_the_results": {"notes": ["DFT reaches this structure both by itself and after a learned potential has taken the relaxation's first steps. No distortion of lower symmetry was looked for, except any that an order of spins or orbitals brings, so the crystal may be unstable against one.", "Another state ties with parallel spins, which are shown by convention.", "The crystal's relaxation moved far from the starting structure.", "Through its 8 Br, In shares a face with 1 Pa, edges with 4 In and 2 Pa, and corners with 6 In and 1 Pa. Through its 6 Br, Pa shares faces with 2 In, edges with 4 In, and corners with 2 In.", "The formation energy is relative to fcc In, tetragonal Pa and solid Br₂.", "The PaBr₄ in the mixture lies 4 meV per atom below a measured form, which is in space group I4_1/amd (COD 1527192).", "Another structure of this formula, one built by analogy with a form of In₂ThBr₆, in space group C2/c, lies 9 meV per atom above the crystal.", "The magnetic order is undecided, since the lowest states are too close to rank with confidence. The spins lie 7.4 Å or more apart and hardly couple, so they would be paramagnetic at all but the lowest temperatures.", "The gap depends on the order: in r²SCAN+rVV10 and on the same k-points, another state, with opposed spins and no net moment, has a gap that is 0.06 eV wider.", "The band gap is indirect, from Γ to the zone-boundary point k = (0.5, 0, 0). Both edges of the gap belong to the majority spin. The least direct gap within one spin lies at the zone-boundary point k = (0.5, 0, 0). r²SCAN puts the filled 5f levels of protactinium too high and the empty ones too low, so the real gap may be much wider than r²SCAN's, as it was by 1.5 to 2 eV in our tests of three dioxides. Here k is in the reciprocal axes of the conventional cell."]}, "run_times": {"relaxation_and_ground_state": ["The learned potential PET-MAD, first guess at the structure, which DFT may not use (18 atoms): 14 s on 4 vCPUs (AMD EPYC).", "r²SCAN+rVV10 single point, 17 runs (spin-polarised): from 4 s (18 atoms, 18 k-points, light settings) to 47 s (36 atoms, 20 k-points, light settings) on 16 vCPUs, summing to 4.2 min.", "r²SCAN+rVV10 single point (18 atoms, 18 k-points, light settings): 7 s on 4 vCPUs (AMD EPYC).", "r²SCAN+rVV10 relaxation, 5 runs (18 atoms, spin-polarised): from 13 s (12 k-points, 2 steps) to 39 s (72 k-points, 2 steps) on 16 vCPUs, summing to 2.5 min.", "r²SCAN+rVV10 single point with band energies, 3 runs (18 atoms, spin-polarised): from 21 s (12 k-points, bands at 16 k-points) to 57 s (72 k-points, bands at 54 k-points) on 16 vCPUs (Intel Xeon), summing to 2.0 min.", "r²SCAN+rVV10+SOC single point with band energies, 2 runs (18 atoms, 12 k-points): 43 s (bands at 16 k-points) and 60 s (with a search for the band edges over many further k-points) on 16 vCPUs (Intel Xeon).", "Together these used 2.8 vCPU-hours."]}}